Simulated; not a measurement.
{"formula": "Am2Hf2O7", "space_group": "Fd-3m", "property": "Bader charges", "method": {"name": "r²SCAN, with Bader's analysis of the density", "program": "our DFT code", "known_error": "In our tests on over 100 crystals, our DFT code's and VASP's mean charges of an element differed by 0.01 e in the median, and by about 0.3 e at most, in perchlorates, where our DFT code's match a calculation with all the electrons."}, "notes": ["Sites are numbered by element in the order of the structure's list, and are given only where an element's atoms differ by 0.05 e or more.", "A Bader charge is not an oxidation state: in a salt it's usually smaller, and in an alloy it also counts how the atoms share the space.", "Our own script averages the atoms' charges, and gives any maximum of the density on a bond between two like atoms of a non-metal or metalloid to those atoms.", "The values leave out spin–orbit coupling.", "The remaining notes are on the crystal's structure and ground state.", "Nearly all the compounds of Am from which the hull is built are copies of like elements' compounds, so a missing competing phase is likelier than usual.", "A partly filled 5f shell has several states in r²SCAN, and a calculation can end in one that is up to 0.1 eV per atom above the lowest, with another gap and another ranking of the magnetic orders. In our tests against measurement, r²SCAN bound trivalent americium too weakly, by about 0.8 eV for each Am atom, and tetravalent by 0.4. So it can make americium divalent where it really isn't.", "The ground state's moments on americium are the spins alone, without the orbital moments that spin–orbit coupling brings. In trivalent americium, the usual kind, the orbital moment cancels the spin, so americium may really have no moment.", "r²SCAN puts the filled 5f levels of americium too high and the empty ones too low, so the real gap may be much wider than r²SCAN's, as it was by 1.5 to 2 eV in our tests of three dioxides.", "The ground state's two gaps alone don't show whether spin–orbit coupling has inverted the bands.", "With spin–orbit coupling a gap in r²SCAN is usually too narrow, unless the bands are inverted, so it needn't be nearer the real one than the gap without.", "r²SCAN can choose the wrong magnetic order, or give one to a crystal that really has none."], "values": {"mean_charges_e": {"Am": 2.11, "Hf": 2.72, "O": -1.38}, "charges_of_unlike_sites_e": {"O1": -1.32, "O2": -1.39}, "mean_basin_volumes_Å3": {"Am": 17.5, "Hf": 10.0, "O": 13.5}}, "structure": {"origin_choice": 2, "cell": {"a": 10.623}, "sites": [["Am", "16c", 0, 0, 0], ["Hf", "16d", 0.5, 0.5, 0.5], ["O", "8a", 0.125, 0.125, 0.125], ["O", "48f", 0.4163, 0.125, 0.125]], "relaxed_in": "r²SCAN", "starting_structure": "a guess, made by putting other elements into another crystal's structure, with its cell estimated from like compounds, by learned potentials and a fit to DFT's volumes"}, "ground_state": {"method": "r²SCAN", "program": "our DFT code", "energy_above_hull_meV_per_atom": 0, "magnetic_order": "ferromagnetic"}, "run_times": {"this_property": ["Our DFT code, r²SCAN single point with Bader charges (22 atoms, 128 k-points, spin-polarised): 98 s on 4 vCPUs (Intel Xeon)."]}}